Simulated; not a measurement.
{"about": "The threshold displacement energy is the least kinetic energy that one atom of a crystal has to be given for a defect to be left behind. It decides which ions and electrons damage the crystal in plasma etching, ion implantation and electron microscopy, and it depends strongly on the direction of the kick.", "case": "Ge, bonded to 4 Si, in SiGe (zinc blende structure), kicked in one direction (random direction 1, along [−0.2 −1 −0.57], 29° from pointing at a bonded neighbour)", "series": ["Displacing Ge, bonded to 4 Si, in SiGe (zinc blende structure), as the kick's direction (indexed in cubic axes) changes", "Displacing an atom X, bonded to 4 A, in crystals AX of the zinc blende structure, with the kick's direction fixed (random direction 1, along [−0.2 −1 −0.57], 29° from pointing at a bonded neighbour), as the crystal changes"], "method": "Born–Oppenheimer molecular dynamics in r²SCAN, in VASP (plane waves to 300 eV, the PAW files Si, Ge, one mean-value k-point, no spin, and Gaussian smearing of 0.1 eV), in a cell of 144 atoms at the lattice constants of r²SCAN. One atom of the relaxed crystal is given the kick, and our own velocity Verlet integrator moves the atoms on VASP's forces. Friction on the half of the atoms that lie farthest from the kick stands in for the rest of the crystal. A trajectory ends once every atom is back on a site of its own element, though not necessarily its first one, or once the damage has stopped changing. What is left is then relaxed, and counts as damage if an atom is still out of place and the cell lies over 0.5 eV above the perfect one. The kick is raised in strides of 20%, or more while no atom gets far, and the first stride that leaves damage is halved. Where an atom first went over 1.8 bonds and came back, at under two thirds of the threshold, the kicks 9.5% on either side are tried too. This ordered crystal stands in for the alloy in chips, which is random.", "limits": "The nuclei are classical and start at rest, with no thermal or zero-point motion, which would blur the threshold. The electrons stay in their lowest state without spin, so excited states and doping play no part. The cell as a whole is neutral, though a vacancy and an interstitial in it can take opposite charges. Damage counts as lasting if it's still there at the end, however small the barrier to its healing, so much of it may not survive at room temperature. A stronger kick doesn't always leave more damage, and a narrow window of damage can be missed between the kicks that were tried, or below them.", "tests_of_the_method": "The cell's size, the friction and the rules for ending a trajectory were tested without DFT, on 180 thresholds in eight classical models of Si, diamond, SiC, GaN, CdTe, quartz and MgO, against longer runs in cells of about 4,000 atoms with no friction, and with the damage relaxed in both. Of the thresholds for any damage, 60% were the same and 86% within 20%, but 8% differed by over a factor of 1.5, and those for a vacancy and an interstitial did about as well. In the same models a search in steps of 9.5% found a lower window of damage in a tenth of the cases, a median 30% lower. The PAW files' errors at short range are from two free atoms' energy in r²SCAN, in VASP at 400 eV, less that with all electrons, in PySCF. Of 24 relaxed vacancy–interstitial pairs that were drawn at random (in Al2O3, AlN, GaAs, Ge, MgO, Si3N4, SiC, SiGe, SiO2), and run for 0.5 ps at about 250 K, 24 lasted. ", "lab_check": "In tetrahedral semiconductors this method passed its check against measurements. It sets r²SCAN's least threshold for a vacancy and an interstitial, over 10 to 16 directions, against one study's least threshold for each atom, as measured by irradiation with electrons: Si in Si, 10.4 against 12.9 eV (−19%, Loferski and Rappaport, Phys. Rev. 111, 432 (1958)); Ge in Ge, 9.52 against 14.5 eV (−34%, Loferski and Rappaport, Phys. Rev. 111, 432 (1958)); C in diamond, 31.1 against 35 eV (−11%, Phys. Rev. B 14, 3690 (1976)); C in SiC (3C), 18 against 21 eV (−14%, Limoge, C. R. Physique 9, 370 (2008)); As in GaAs, 10.4 against 10 eV (+4%, Barry et al., IEEE Trans. Nucl. Sci. 37, 1726 (1990)); P in InP, 10.4 against 8 eV (+30%, Massarani and Bourgoin, Phys. Rev. B 34, 2470 (1986)); Ga in GaN, 23.7 against 19 eV (+25%, IEEE Trans. Nucl. Sci. (2002)). The median error is 19%, against a pass mark of 25%. Of the 13 pairs whose measured values differ by a factor of 1.5 or more, 11 are in the right order, against a mark of 80%, and the error in their log ratios is 32% of those ratios' size, against a mark of 50%. Our rule for an empty site was changed after InP's first results had been seen. That is 7 of the 14 atoms that were planned, and the rest were left out for their cost and their little use in chips. Indium in InP wasn't among them, as its two measurements disagree (3 to 4 eV, and 6.7), but our 10.4 eV is at least 55% over both, and with 6.7 the pairs' order would just miss its mark. Our damage may be among any element and has to last only a picosecond or less, whereas a measurement is put down to one element, and sees only defects that last far longer.", "crystal_in_r²SCAN": {"name": "SiGe (zinc blende structure)", "axes_in_which_directions_are_indexed_Å": {"a": [5.553, 0.0, 0.0], "b": [0.0, 5.553, 0.0], "c": [0.0, 0.0, 5.553]}, "volume_per_atom_Å³": 21.41, "masses_Da": {"Si": 28.08, "Ge": 72.63}, "shortest_distance_between_the_supercell's_images_Å": 16.2, "the_struck_atom's_bonds_Å": {"Si": [2.4, 2.4, 2.4, 2.4]}, "the_struck_atom's_Bader_charge": -0.37, "mean_Bader_charges": {"Si": 0.37, "Ge": -0.37}}, "direction": {"name": "random direction 1, along [−0.2 −1 −0.57], 29° from pointing at a bonded neighbour", "unit_vector": [-0.171, -0.856, -0.489], "atoms_near_its_line": [{"element": "Si", "ahead_Å": 0.27, "aside_Å": 2.39}, {"element": "Si", "ahead_Å": 2.1, "aside_Å": 1.17}, {"element": "Ge", "ahead_Å": 3.73, "aside_Å": 1.22}, {"element": "Si", "ahead_Å": 4.0, "aside_Å": 2.27}]}, "threshold_displacement_energy_in_r²SCAN": {"for_any_lasting_damage": {"eV": 21.6, "between_eV": [20.6, 22.6]}, "for_a_vacancy_and_an_interstitial": {"eV": 21.6, "between_eV": [20.6, 22.6]}, "about": "Each is the middle of the two kicks that it lies between. The second needs an empty site: one that is left over when as many sites as possible are each given an atom of their own, within 0.8 of their shortest bond, or 0.65 for an atom of another element that has a nearer site. The second is usually sought up to three times the first, or 153 eV. The first also counts switched bonds and swapped atoms, if they cost over 0.5 eV. Either counts damage among any of the crystal's elements, and not only the struck one."}, "kicks_tried_in_r²SCAN": [{"kick_eV": 6.91, "outcome": "no damage: the crystal healed", "farthest_move_of_the_struck_atom_Å": 1.5, "most_kinetic_energy_of_another_atom_eV": 2.0, "fs": 211, "steps": 53, "drift_in_energy_as_percent_of_the_kick": 0.1}, {"kick_eV": 8.29, "outcome": "no damage: the crystal healed", "farthest_move_of_the_struck_atom_Å": 1.78, "most_kinetic_energy_of_another_atom_eV": 2.5, "fs": 239, "steps": 64, "drift_in_energy_as_percent_of_the_kick": 0.2}, {"kick_eV": 9.95, "outcome": "no damage: the crystal healed", "farthest_move_of_the_struck_atom_Å": 2.08, "most_kinetic_energy_of_another_atom_eV": 3.0, "fs": 367, "steps": 96, "drift_in_energy_as_percent_of_the_kick": 0.2}, {"kick_eV": 11.9, "outcome": "no damage: the crystal healed", "farthest_move_of_the_struck_atom_Å": 2.38, "most_kinetic_energy_of_another_atom_eV": 3.6, "fs": 436, "steps": 120, "drift_in_energy_as_percent_of_the_kick": 0.3}, {"kick_eV": 14.3, "outcome": "no damage: the crystal healed", "farthest_move_of_the_struck_atom_Å": 2.78, "most_kinetic_energy_of_another_atom_eV": 4.3, "fs": 563, "steps": 137, "drift_in_energy_as_percent_of_the_kick": 0.0}, {"kick_eV": 17.2, "outcome": "no damage: the crystal healed", "farthest_move_of_the_struck_atom_Å": 3.18, "most_kinetic_energy_of_another_atom_eV": 5.1, "fs": 385, "steps": 103, "drift_in_energy_as_percent_of_the_kick": 0.0}, {"kick_eV": 20.6, "outcome": "no damage: the crystal healed", "farthest_move_of_the_struck_atom_Å": 3.51, "most_kinetic_energy_of_another_atom_eV": 6.0, "fs": 510, "steps": 148, "drift_in_energy_as_percent_of_the_kick": -0.1}, {"kick_eV": 22.6, "outcome": "damage (empty sites: 1 Si; atoms between sites or sharing one: 1 Si)", "farthest_move_of_the_struck_atom_Å": 3.65, "most_kinetic_energy_of_another_atom_eV": 6.5, "stored_energy_eV": 7.02, "fs": 1054, "steps": 244, "drift_in_energy_as_percent_of_the_kick": 0.0}, {"kick_eV": 24.8, "outcome": "damage (empty sites: 1 Si; atoms between sites or sharing one: 1 Si)", "farthest_move_of_the_struck_atom_Å": 3.77, "most_kinetic_energy_of_another_atom_eV": 7.1, "stored_energy_eV": 7.12, "fs": 1203, "steps": 282, "drift_in_energy_as_percent_of_the_kick": 0.2}], "course_of_the_weakest_damaging_kick_in_r²SCAN": {"kick_eV": 22.6, "columns": ["fs", "the struck atom's distance from its site, Å", "its kinetic energy, eV", "the cell's potential energy, eV"], "rows": [[5.69, 0.44, 21.16, 1.4], [8.73, 0.66, 19.05, 3.28], [11.95, 0.88, 16.12, 5.3], [17.38, 1.21, 12.07, 5.93], [26.29, 1.66, 9.57, 6.16], [40.17, 2.29, 6.65, 9.13], [58.34, 2.88, 3.12, 13.16], [88.66, 3.39, 0.96, 16.11], [133.68, 3.64, 0.08, 19.6], [198.27, 3.54, 0.31, 16.95], [295.5, 1.97, 2.07, 14.26], [444.08, 0.99, 0.4, 13.53], [665.39, 0.51, 0.35, 12.12], [999.11, 0.09, 0.3, 10.27]], "highest_potential_energy": {"eV": 19.99, "as_percent_of_the_kick": 88, "fs": 148.6, "the_struck_atom's_distance_from_its_site_Å": 3.65}, "most_kinetic_energy_of_another_atom": {"element": "Si", "eV": 6.52, "fs": 24.6}, "closest_approaches_Å": {"Ge–Ge": 2.02, "Ge–Si": 1.79, "Si–Si": 2.26}, "error_of_the_PAW_files_for_two_free_atoms_that_close_as_percent_of_the_kick": {"Ge–Ge": 0.0, "Ge–Si": 0.3}}, "what_it_leaves_in_r²SCAN": {"kick_eV": 22.6, "the_struck_atom_ends": "on its own site, 0.3 Å from its start", "empty_sites": [{"element": "Si", "from_the_struck_atom's_site_Å": 2.4}], "atoms_out_of_place": 1, "those_atoms": [{"atom": "another Si (number 118)", "moved_Å": 4.7, "nearest_site": "Ge", "from_that_site_Å": 2.35, "from_the_nearest_empty_site_or_its_periodic_image_Å": 4.7, "neighbours_Å": [["Ge", 2.5], ["Ge", 2.52], ["Ge", 2.52], ["Ge", 2.62]]}], "atoms_that_took_a_like_atom's_site": 0, "stored_energy_eV": 7.02, "stored_as_percent_of_the_kick": 31}, "energies_by_method": {"about": "Single points in VASP, without spin, on the r²SCAN structures from the kick of 22.6 eV, each less the perfect cell's energy in the same method. They show how far the methods agree on the energies behind the threshold, and aren't thresholds themselves.", "potential_energy_of_its_highest_frame": {"r²SCAN": {"eV": 19.99}, "PBEsol": {"eV": 16.45, "percent_over_r²SCAN": -17.7}, "RPBE": {"eV": 17.33, "percent_over_r²SCAN": -13.3}, "HSE06": {"eV": 20.51, "percent_over_r²SCAN": 2.6}, "with_other_settings": {"r²SCAN on four k-points": {"eV": 19.85, "percent_over_r²SCAN": -0.7}}, "the_methods_agree_on_its_sign": true}, "energy_stored_in_the_relaxed_damage": {"r²SCAN": {"eV": 7.02}, "PBEsol": {"eV": 5.49, "percent_over_r²SCAN": -21.8}, "RPBE": {"eV": 5.64, "percent_over_r²SCAN": -19.6}, "HSE06": {"eV": 7.22, "percent_over_r²SCAN": 2.8}, "with_other_settings": {"r²SCAN on four k-points": {"eV": 7.08, "percent_over_r²SCAN": 0.8}}, "the_methods_agree_on_its_sign": true}, "spin": "In r²SCAN, a start from parallel moments on the atoms around the damage finds no lower state with spin."}, "projectiles_from_r²SCAN's_threshold_for_any_damage": {"about": "The least energy with which each could hand a free atom of this element 21.6 eV, in one head-on collision. These aren't a real ion's thresholds: it loses energy on its way in and pushes on several atoms at once, but in a compound can hand on more by way of another element's atom.", "ions_eV": {"H": 400.0, "He": 109.0, "B": 47.9, "F": 32.9, "Ar": 23.6, "As": 21.6, "Xe": 23.5}, "electron_keV": 485.0}, "structures": {"about": "Lengths are in Å, positions are Cartesian, and atoms are counted from 0.", "primitive_cell": {"symbols": ["Si", "Ge"], "cell": [[0.0, 2.7765, 2.7765], [2.7765, 0.0, 2.7765], [2.7765, 2.7765, 0.0]], "positions": [[5.5531, 2.7765, 2.7765], [1.3883, 1.3883, 1.3883]]}, "struck_atom_of_the_primitive_cell": 1, "supercell_in_primitive_vectors": [[-5, 2, 2], [-2, 5, -1], [2, 1, -5]], "struck_atom_of_the_supercell": {"number": 1, "starts_at": [15.271, -9.718, -1.388]}, "supercell_after_the_kick_of_22.6_eV": {"symbols": ["Si", "Ge", "Si", "Ge", "Si", "Ge", "Si", "Ge", "Si", "Ge", "Si", "Ge", "Si", "Ge", "Si", "Ge", "Si", "Ge", "Si", "Ge", "Si", "Ge", "Si", "Ge", "Si", "Ge", "Si", "Ge", "Si", "Ge", "Si", "Ge", "Si", "Ge", "Si", "Ge", "Si", "Ge", "Si", "Ge", "Si", "Ge", "Si", "Ge", "Si", "Ge", "Si", "Ge", "Si", "Ge", "Si", "Ge", "Si", "Ge", "Si", "Ge", "Si", "Ge", "Si", "Ge", "Si", "Ge", "Si", "Ge", "Si", "Ge", "Si", "Ge", "Si", "Ge", "Si", "Ge", "Si", "Ge", "Si", "Ge", "Si", "Ge", "Si", "Ge", "Si", "Ge", "Si", "Ge", "Si", "Ge", "Si", "Ge", "Si", "Ge", "Si", "Ge", "Si", "Ge", "Si", "Ge", "Si", "Ge", "Si", "Ge", "Si", "Ge", "Si", "Ge", "Si", "Ge", "Si", "Ge", "Si", "Ge", "Si", "Ge", "Si", "Ge", "Si", "Ge", "Si", "Ge", "Si", "Ge", "Si", "Ge", "Si", "Ge", "Si", "Ge", "Si", "Ge", "Si", "Ge", "Si", "Ge", "Si", "Ge", "Si", "Ge", "Si", "Ge", "Si", "Ge", "Si", "Ge", "Si", "Ge"], "cell": [[11.1062, -8.3296, -8.3296], [11.1062, -8.3296, 8.3296], [-11.1062, -8.3296, 8.3296]], "positions": [[19.34, -8.4, -0.06], [14.97, -9.83, -1.5], [19.41, -11.11, 2.75], [15.26, -12.52, 1.39], [19.46, -13.9, 5.55], [15.27, -15.26, 4.16], [22.2, -11.11, 5.56], [18.07, -12.51, 4.16], [19.47, -16.66, 8.33], [15.28, -18.06, 6.93], [13.89, -5.56, -2.77], [9.78, -6.97, -4.15], [13.9, -8.32, 0.01], [9.8, -9.7, -1.37], [16.66, -5.56, 0.01], [12.5, -6.94, -1.37], [13.88, -11.11, 2.77], [9.78, -12.48, 1.36], [16.65, -8.33, 2.77], [12.49, -9.7, 1.39], [13.88, -13.87, 5.55], [9.7, -15.28, 4.16], [16.69, -11.1, 5.54], [12.49, -12.49, 4.16], [19.46, -8.31, 5.56], [15.27, -9.72, 4.16], [13.88, -16.68, 8.31], [9.7, -18.07, 6.92], [16.67, -13.89, 8.33], [12.5, -15.29, 6.92], [19.41, -11.11, 8.35], [15.3, -12.5, 6.92], [13.88, -19.45, 11.12], [9.7, -20.83, 9.71], [11.1, -5.55, 0.0], [6.96, -6.95, -1.39], [8.36, -11.11, 2.76], [4.17, -12.5, 1.39], [11.1, -8.32, 2.78], [6.97, -9.72, 1.38], [13.88, -5.55, 2.79], [9.71, -6.92, 1.4], [8.31, -13.92, 5.55], [4.16, -15.27, 4.15], [11.1, -11.1, 5.54], [6.96, -12.5, 4.15], [13.89, -8.32, 5.54], [9.71, -9.7, 4.16], [16.66, -5.54, 5.56], [12.49, -6.93, 4.16], [11.11, -13.88, 8.29], [6.86, -15.31, 6.9], [13.98, -11.01, 8.26], [9.7, -12.5, 6.92], [16.68, -8.31, 8.32], [12.48, -9.7, 6.92], [11.11, -16.7, 11.11], [6.86, -18.08, 9.69], [13.97, -13.89, 11.1], [9.65, -15.33, 9.66], [5.57, -8.33, 2.77], [1.4, -9.74, 1.37], [8.3, -5.54, 2.78], [4.18, -6.98, 1.35], [11.1, -2.78, 2.78], [6.88, -4.15, 1.43], [5.58, -11.12, 5.56], [1.38, -12.5, 4.17], [8.31, -8.31, 5.55], [4.2, -9.75, 4.16], [11.1, -5.55, 5.55], [6.89, -6.9, 4.18], [8.36, -11.1, 8.35], [4.17, -12.5, 6.94], [11.11, -8.32, 8.33], [6.96, -9.72, 6.95], [13.88, -5.55, 8.32], [9.7, -6.93, 6.94], [8.32, -13.86, 11.13], [4.16, -15.26, 9.73], [11.25, -11.01, 11.2], [6.95, -12.48, 9.71], [13.85, -8.32, 11.11], [9.77, -9.72, 9.75], [11.24, -13.79, 13.98], [6.94, -15.28, 12.51], [5.43, -2.82, 2.85], [1.49, -4.09, 1.3], [8.3, -0.02, 2.79], [4.19, -1.34, 1.41], [2.88, -8.41, 5.65], [-1.41, -9.73, 4.16], [5.44, -5.48, 5.51], [1.49, -7.03, 4.24], [8.29, -2.78, 5.54], [3.85, -4.01, 4.33], [2.78, -11.12, 8.35], [-1.41, -12.49, 6.96], [5.57, -8.34, 8.35], [1.37, -9.74, 6.97], [8.29, -5.54, 8.31], [4.2, -6.92, 6.99], [11.09, -2.78, 8.32], [6.87, -4.16, 6.93], [5.56, -11.11, 11.11], [1.38, -12.5, 9.73], [8.37, -8.33, 11.12], [4.17, -9.72, 9.72], [11.1, -5.55, 11.1], [6.96, -6.95, 9.73], [8.29, -11.01, 13.97], [4.17, -12.49, 12.5], [11.23, -8.39, 13.85], [6.94, -9.7, 12.49], [8.36, -13.87, 16.66], [4.17, -15.26, 15.27], [5.56, 2.78, 2.78], [1.39, 1.4, 1.38], [0.08, -5.51, 2.83], [-1.4, -4.06, 4.26], [5.42, -0.08, 5.57], [1.75, -1.51, 4.36], [0.0, -8.33, 8.35], [-4.15, -9.71, 6.94], [2.74, -5.56, 8.34], [-1.34, -6.92, 6.94], [5.42, -2.76, 8.25], [1.75, -3.98, 6.82], [2.78, -8.34, 11.12], [-1.41, -9.73, 9.73], [5.56, -5.55, 11.11], [1.39, -6.96, 9.74], [2.77, -11.11, 13.88], [-1.41, -12.49, 12.5], [5.55, -8.32, 13.89], [1.39, -9.73, 12.5], [5.55, -11.1, 16.67], [1.39, -12.49, 15.27], [0.12, -2.81, 8.27], [-4.16, -4.17, 6.97], [0.0, -5.56, 11.11], [-4.15, -6.93, 9.71], [-0.02, -8.34, 13.87], [-4.24, -9.73, 12.5]]}}, "run_times": ["r²SCAN relaxation of the crystal's own cell in VASP (2 atoms): 33 s on 16 vCPUs (AMD EPYC).", "r²SCAN relaxation in VASP (144 atoms): 229 s on 32 vCPUs (AMD EPYC).", "a leg of a r²SCAN trajectory in VASP, 17 runs (144 atoms): 458 to 3,676 s each on 32 vCPUs (AMD EPYC, Intel Xeon).", "r²SCAN relaxation after a trajectory, in VASP, 2 runs (144 atoms): 382 to 503 s each on 32 vCPUs (Intel Xeon).", "single points in VASP (r²SCAN, PBEsol, RPBE), 3 runs (144 atoms): 121 to 202 s each on 32 vCPUs (AMD EPYC, Intel Xeon).", "single point in VASP (r²SCAN), 4 runs (144 atoms): 153 to 386 s each on 32 vCPUs (AMD EPYC, Intel Xeon).", "single points in VASP (r²SCAN, HSE06), 3 runs (144 atoms): 1,211 to 1,607 s each on 32 vCPUs (AMD EPYC).", "r²SCAN single point in VASP, with Bader's charges by critic2 (144 atoms): 173 s on 32 vCPUs (AMD EPYC)."]}